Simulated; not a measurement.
{"formula": "Cr2VS4", "space_group": "Pbam", "property": "relaxed structure and formation energy", "method": {"name": "r²SCAN", "program": "dft", "known_error": "On magnetic metals in our tests, it missed measured formation enthalpies by 0.08 eV per atom and volumes by 2% on average. Its competing phases and elements may have used any of our builds. Put on one zero, their energies agreed within 0.13 meV per atom in nine of ten, but about one magnetic run in fifty ended in another state."}, "notes": ["The hull is built from a list of measured and predicted phases of these elements, in the same method. Most of those were relaxed by a learned potential and then loosely by DFT, which in a few left the potential's cell as it was.", "In our tests the cohesive energies of 22 transition metals missed by 0.4 eV per atom on average, and a compound carries its elements' errors in proportion.", "The states at the Fermi level are averaged over about 0.1 eV.", "A label such as S1 counts that element's sites, in the structure's order.", "The formation energy is relative to antiferromagnetic bcc Cr, bcc V and orthorhombic S₈.", "Without a U, r²SCAN can turn an insulating sulfide or selenide with moments into a metal, as r²SCAN did GaV₄S₈ in our tests, though most such metals had no gap in HSE06 either.", "r²SCAN can give a metal moments that are too large, or that the real one lacks, and can choose the wrong order."], "caution": "Some of these results are doubtful; see the notes after them.", "structure": {"cell": {"a": 5.756, "b": 12.076, "c": 3.402}, "sites": [["Cr", "4g", 0.0088, 0.2537, 0], ["V", "2b", 0, 0, 0.5], ["S", "4g", 0.2277, 0.9075, 0], ["S", "4h", 0.2452, 0.6661, 0.5]], "relaxed_in": "r²SCAN", "before_relaxation": {"source": "a calculated one from the Alexandria database", "space_group": "Pbam", "cell": {"a": 5.766, "b": 11.485, "c": 3.371}, "sites": [["Cr", "4g", 0.0133, 0.2434, 0], ["V", "2b", 0, 0, 0.5], ["S", "4g", 0.2421, 0.9145, 0], ["S", "4h", 0.237, 0.6656, 0.5]]}}, "values": {"formation_energy_eV_per_atom": -1.087, "energy_above_hull_meV_per_atom": 70, "cohesive_energy_eV_per_atom": 4.44, "band_gap_eV": 0.0, "states_at_fermi_level_per_eV_per_atom": 0.38, "unenhanced_sommerfeld_coefficient_mJ_per_K2_per_mol_of_atoms": 0.9, "density_g_per_cm3": 3.98, "volume_Å3_per_atom": 16.89, "magnetic_order": "antiferromagnetic", "kind_of_order_is_decided_in_this_method": true, "net_moment_μB_per_formula_unit": 0.0, "dimensions_of_bonding": 3, "is_polar": false, "nearest_neighbours_Å": {"Cr–S": 2.37, "V–S": 2.42}, "neighbours": {"Cr": "6 S at 2.37 to 2.45 Å and 2 Cr at 2.88 Å [CrS₆ octahedron, angles 88 to 94°]", "V": "6 S (4 at 2.42 and 2 at 2.49 Å) [VS₆ octahedron, angles 87 to 93°]", "S1": "2 Cr at 2.37 and 2.40 Å and 2 V at 2.42 Å", "S2": "4 Cr (2 at 2.44 and 2 at 2.45 Å) and 1 V at 2.49 Å"}, "shortest_distances_of_other_pairs_Å": {"V–V": 3.4, "Cr–V": 3.5}, "lowest_mixture_of_other_formulas": [{"formula": "Cr2S3", "space_group": "R-3", "share_of_atoms": 0.714, "formation_energy_eV_per_atom": -1.044, "structure_is_from": "the Materials Project"}, {"formula": "VS", "space_group": "P6_3/mmc", "share_of_atoms": 0.286, "formation_energy_eV_per_atom": -1.319, "structure_is_from": "the Materials Project"}], "energy_above_that_mixture_meV_per_atom": 36}, "notes_on_the_results": {"notes": ["DFT reaches this structure both by itself and after a learned potential has taken the relaxation's first steps. No distortion of lower symmetry was looked for, except any that an order of spins or orbitals brings, so the crystal may be unstable against one.", "Through its 6 S, Cr shares faces with 2 Cr, edges with 2 Cr and 2 V, and corners with 4 Cr (Cr–S–Cr 131°) and 4 V. Through its 6 S, V shares edges with 4 Cr and 2 V, and corners with 8 Cr.", "The crystal lies 70 meV per atom above another structure of this formula, one from the Materials Project in space group C2/m. That structure has a formation energy of −1.156 eV per atom and 16.8 Å³ per atom, and is listed with 7 atoms in its primitive cell. On its own mesh of k-points, that structure's gap is 0.7 eV in r²SCAN (a full calculation may find another magnetic order, and a gap that differs by about 1 eV).", "In its magnetic order, a distortion shifts atoms by up to 0.05 Å, which is averaged out in the structure that is given."]}, "run_times": {"relaxation_and_ground_state": ["The learned potential PET-OMat, first guess at the structure, which DFT may not use (14 atoms): 9 s on 4 vCPUs (Intel Xeon).", "r²SCAN single point, 2 runs (14 atoms, 40 k-points, spin-polarised): 15 to 21 s each on 4 vCPUs (AMD EPYC).", "r²SCAN single point, 32 runs (spin-polarised): from 7 s (14 atoms, 180 k-points, light settings) to 35 s (28 atoms, 180 k-points) on 16 vCPUs, summing to 8.6 min.", "r²SCAN relaxation, 7 runs (spin-polarised): from 11 s (14 atoms, 64 k-points, 6 steps) to 53 s (28 atoms, 96 k-points, 6 steps) on 16 vCPUs (AMD EPYC), summing to 3.8 min.", "r²SCAN single point with band energies (28 atoms, 180 k-points, bands at 110 k-points, spin-polarised): 1.7 min on 16 vCPUs (AMD EPYC).", "Together these used 3.8 vCPU-hours."]}}